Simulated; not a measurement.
{"material": "monolayer BiOI on Sb(01-12)", "family": "contacts to monolayer semiconductors", "design": {"channel": "BiOI", "contact": "Sb", "face": "(01-12)"}, "system": "monolayer BiOI on Sb(01-12)", "channel": "BiOI", "contact": "Sb", "contact_structure": "arsenic type", "contact_face": "(01-12)", "method": "One unstrained sheet on a slab of the contact, relaxed in r²SCAN+rVV10 by our DFT code, with 0.1 eV of Gaussian smearing, from a structure that the learned potential PET-MAD had chosen and relaxed. The Fermi level and the electrostatic potential are from r²SCAN+rVV10 single points in our DFT code. The work of separation is from r²SCAN+rVV10 single points on the whole and its two parts, in our DFT code. The free sheet's HSE06 band edges, from our DFT code, with spin–orbit shifts from HSE06 runs with and without the coupling in our DFT code, are placed by the electrostatic potential at the sheet's innermost atoms. The values are the cells' weighted mean. The sheet can shift the work function even of this contact's underside, so that is taken from a single point on each bare slab, with the contact's atoms left in place, in r²SCAN+rVV10 in our DFT code. The change in the vacuum level is counted from that bare underside too, so it includes any change that the sheet makes by moving the contact's top atoms. The check against measurements used spin–orbit shifts from r²SCAN+rVV10 in VASP, and wasn't repeated with the shifts that are used here.", "check_against_measurements": {"summary": "Against published spectra of 18 monolayers on clean conductors (such as those of Bruix et al.), hole barriers were 0.20 eV off (root mean square, and 0.64 at worst), and the change from one channel to another 0.13 eV off, while three monolayer transistors' electron barriers (Xing et al. and Liu et al.) were 0.16 to 0.63 eV under the calculated ones. The change from one contact to another is much less sure: in those spectra it was 0.23 eV off, no better than predicting no change (0.20), and in devices, mostly of thicker flakes that were calculated as one sheet, it was 0.34 eV off against 0.42, a gain that rests on one laboratory's series, with only 5 of 14 large calculated changes measured at half their size or more. One more measured contact gave no result, as its relaxation didn't settle. A later comparison, with one spectrum each of MoSSe, WSSe, PtTe₂, phosphorene, arsenene and PbI₂ (such as that of Sakano et al.), was worse: their hole barriers were 0.38 eV off (0.73 for phosphorene), and a change of channel 0.41 eV, against 0.73 for predicting none. Beyond those, only the dichalcogenides of Mo and W, PtSe₂, InSe and GaSe were compared. The other properties, the metallic compounds and most of the other contacts weren't.", "properties": {"electron barrier": {"bar": "missed, with an error of 0.23 eV in a change of contact in spectra, against 0.20 for predicting no change, though it met the bar in devices and, over all the spectra, for a change of channel", "least_change_taken_as_resolved": "0.45 eV"}, "hole barrier": {"bar": "missed, with an error of 0.23 eV in a change of contact in spectra, against 0.20 for predicting no change, though it met the bar in devices and, over all the spectra, for a change of channel", "least_change_taken_as_resolved": "0.45 eV"}}, "failed": {"a barrier's change between two contacts, against spectra": "an error in a change of 0.23 eV, against a bar of 0.40 and 0.20 for predicting no change, though it beat that against devices"}}, "limits": "This is an ideal, clean and static contact to an undoped sheet, unlike a metal that is evaporated straight onto one. The free sheet's edges are moved rigidly, which leaves out the contact's screening of the gap and the mixing of their states. Barriers read from transistors can be far lower. Only pure Fe, Co and Ni have spin, and no charge density wave is looked for, though a contact's free top layer can relax into one. A thin slab's work function and the change in its vacuum level swing with its thickness, and the sheet can settle differently on each slab. Here the two slabs' changes are 0.20 eV apart (4.8% of the work function).", "caution": "Some of these results are doubtful; see the notes after them.", "definitions": "The electron barrier is the sheet's conduction edge less the Fermi level, and the hole barrier the Fermi level less its valence edge. The spacing is between the two facing planes of atoms. The work of separation parts the two without letting either relax.", "free_sheet": {"structure": "matlockite type", "lattice_A": [3.984, 3.984], "ionisation_energy_eV": 6.767, "electron_affinity_eV": 4.824}, "values": {"electron_barrier_eV": -0.374, "hole_barrier_eV": 2.317, "work_function_of_slab_underside_eV": 4.24, "vacuum_level_change_on_adding_sheet_eV": 0.227, "rigid_work_of_separation_J_per_m2": 0.269, "spacing_between_outer_planes_A": 3.605}, "cells": [{"contact_thickness": "8 planes", "contact_strains": [0.0294, -0.0168], "area_A2": 79.38, "weight": 0.5, "values": {"electron_barrier_eV": -0.371, "hole_barrier_eV": 2.314, "work_function_of_slab_underside_eV": 4.14, "vacuum_level_change_on_adding_sheet_eV": 0.329, "rigid_work_of_separation_J_per_m2": 0.266, "spacing_between_outer_planes_A": 3.569}, "largest_force_eV_per_A": 0.012, "structure_from_learned_potential": {"cell_A": [[3.984, 7.969, 0.0], [-7.969, 3.984, 0.0], [0.0, 0.0, 32.892]], "symbols": ["Bi", "I", "Bi", "O", "O", "I", "Bi", "I", "Bi", "O", "O", "I", "Bi", "I", "Bi", "O", "O", "I", "Bi", "I", "Bi", "O", "O", "I", "Bi", "I", "Bi", "O", "O", "I", "Sb", "Sb", "Sb", "Sb", "Sb", "Sb", "Sb", "Sb", "Sb", "Sb", "Sb", "Sb", "Sb", "Sb", "Sb", "Sb", "Sb", "Sb", "Sb", "Sb", "Sb", "Sb", "Sb", "Sb", "Sb", "Sb", "Sb", "Sb", "Sb", "Sb", "Sb", "Sb"], "positions_A": [[-6.161, 8.062, 24.021], [-4.167, 10.05, 25.891], [-4.165, 10.054, 21.588], [-6.157, 10.053, 22.789], [-4.164, 8.059, 22.788], [-6.146, 8.059, 19.682], [-6.156, 12.044, 24.028], [-4.166, 14.035, 25.891], [-4.172, 14.031, 21.589], [-6.157, 14.035, 22.791], [-4.165, 12.044, 22.789], [-6.159, 12.063, 19.666], [-2.171, 4.076, 24.024], [-0.182, 6.066, 25.892], [-0.186, 6.075, 21.588], [-2.173, 6.068, 22.79], [-0.183, 4.075, 22.787], [-2.185, 4.083, 19.661], [-2.176, 8.063, 24.029], [-0.182, 10.05, 25.892], [-0.185, 10.048, 21.587], [-2.174, 10.051, 22.791], [-0.181, 8.059, 22.791], [-2.152, 8.06, 19.666], [-2.169, 12.048, 24.026], [-0.182, 14.036, 25.891], [-0.181, 14.036, 21.589], [-2.173, 14.034, 22.788], [-0.181, 12.045, 22.788], [-2.182, 12.024, 19.658], [-2.158, 6.055, 16.126], [1.814, 4.073, 16.108], [-4.143, 2.074, 16.142], [-0.166, 0.09, 16.125], [-1.438, 3.211, 16.13], [-5.428, 5.208, 16.131], [0.552, 7.189, 16.132], [-3.439, 9.187, 16.135], [0.821, 7.06, 13.278], [-3.163, 9.053, 13.278], [-1.171, 3.076, 13.278], [-5.156, 5.068, 13.278], [1.539, 4.211, 13.266], [-2.445, 6.203, 13.266], [-0.453, 0.226, 13.266], [-4.438, 2.219, 13.266], [-0.35, 0.175, 9.851], [-4.335, 2.167, 9.851], [1.642, 4.16, 9.851], [-2.342, 6.152, 9.851], [-3.616, 9.279, 9.854], [0.368, 7.287, 9.854], [-5.609, 5.295, 9.854], [-1.624, 3.302, 9.854], [-5.506, 5.243, 7.007], [-1.521, 3.251, 7.007], [-3.514, 9.228, 7.007], [0.471, 7.235, 7.007], [-4.788, 2.394, 7.0], [-0.803, 0.402, 7.0], [-2.796, 6.378, 7.0], [1.189, 4.386, 7.0]]}, "structure_after_dft": {"cell_A": [[3.984, 7.969, 0.0], [-7.969, 3.984, 0.0], [0.0, 0.0, 32.892]], "symbols": ["Bi", "I", "Bi", "O", "O", "I", "Bi", "I", "Bi", "O", "O", "I", "Bi", "I", "Bi", "O", "O", "I", "Bi", "I", "Bi", "O", "O", "I", "Bi", "I", "Bi", "O", "O", "I", "Sb", "Sb", "Sb", "Sb", "Sb", "Sb", "Sb", "Sb", "Sb", "Sb", "Sb", "Sb", "Sb", "Sb", "Sb", "Sb", "Sb", "Sb", "Sb", "Sb", "Sb", "Sb", "Sb", "Sb", "Sb", "Sb", "Sb", "Sb", "Sb", "Sb", "Sb", "Sb"], "positions_A": [[-6.168, 8.065, 24.067], [-4.175, 10.057, 25.914], [-4.17, 10.058, 21.636], [-6.168, 10.061, 22.846], [-4.17, 8.067, 22.847], [-6.165, 8.064, 19.823], [-6.167, 12.049, 24.071], [-4.172, 14.042, 25.914], [-4.177, 14.037, 21.636], [-6.168, 14.039, 22.843], [-4.173, 12.049, 22.847], [-6.174, 12.044, 19.749], [-2.182, 4.078, 24.069], [-0.189, 6.071, 25.914], [-0.191, 6.079, 21.635], [-2.182, 6.073, 22.847], [-0.194, 4.078, 22.845], [-2.179, 4.074, 19.755], [-2.183, 8.066, 24.072], [-0.189, 10.057, 25.918], [-0.191, 10.055, 21.627], [-2.18, 10.058, 22.843], [-0.192, 8.066, 22.843], [-2.186, 8.074, 19.744], [-2.178, 12.049, 24.071], [-0.19, 14.043, 25.915], [-0.188, 14.04, 21.636], [-2.18, 14.037, 22.846], [-0.188, 12.047, 22.842], [-2.174, 12.052, 19.75], [-2.154, 6.057, 16.198], [1.826, 4.068, 16.165], [-4.147, 2.072, 16.219], [-0.164, 0.08, 16.197], [-1.494, 3.234, 15.941], [-5.478, 5.226, 15.939], [0.5, 7.223, 15.946], [-3.481, 9.214, 15.943], [0.821, 7.06, 13.079], [-3.163, 9.053, 13.079], [-1.171, 3.076, 13.079], [-5.156, 5.068, 13.079], [1.539, 4.211, 13.308], [-2.445, 6.203, 13.308], [-0.453, 0.226, 13.308], [-4.438, 2.219, 13.308], [-0.35, 0.175, 9.952], [-4.335, 2.167, 9.952], [1.642, 4.16, 9.952], [-2.342, 6.152, 9.952], [-3.616, 9.279, 9.705], [0.368, 7.287, 9.705], [-5.609, 5.295, 9.705], [-1.624, 3.302, 9.705], [-5.506, 5.243, 6.818], [-1.521, 3.251, 6.818], [-3.514, 9.228, 6.818], [0.471, 7.235, 6.818], [-4.788, 2.394, 7.086], [-0.803, 0.402, 7.086], [-2.796, 6.378, 7.086], [1.189, 4.386, 7.086]]}}, {"contact_thickness": "10 planes", "contact_strains": [0.0294, -0.0168], "area_A2": 79.38, "weight": 0.5, "values": {"electron_barrier_eV": -0.376, "hole_barrier_eV": 2.32, "work_function_of_slab_underside_eV": 4.341, "vacuum_level_change_on_adding_sheet_eV": 0.125, "rigid_work_of_separation_J_per_m2": 0.273, "spacing_between_outer_planes_A": 3.641}, "largest_force_eV_per_A": 0.005, "structure_from_learned_potential": {"cell_A": [[3.984, 7.969, 0.0], [-7.969, 3.984, 0.0], [0.0, 0.0, 35.92]], "symbols": ["Bi", "I", "Bi", "O", "O", "I", "Bi", "I", "Bi", "O", "O", "I", "Bi", "I", "Bi", "O", "O", "I", "Bi", "I", "Bi", "O", "O", "I", "Bi", "I", "Bi", "O", "O", "I", "Sb", "Sb", "Sb", "Sb", "Sb", "Sb", "Sb", "Sb", "Sb", "Sb", "Sb", "Sb", "Sb", "Sb", "Sb", "Sb", "Sb", "Sb", "Sb", "Sb", "Sb", "Sb", "Sb", "Sb", "Sb", "Sb", "Sb", "Sb", "Sb", "Sb", "Sb", "Sb", "Sb", "Sb", "Sb", "Sb", "Sb", "Sb", "Sb", "Sb"], "positions_A": [[-6.166, 8.072, 27.048], [-4.173, 10.06, 28.92], [-4.169, 10.064, 24.618], [-6.163, 10.062, 25.817], [-4.171, 8.069, 25.816], [-6.16, 8.072, 22.696], [-6.163, 12.052, 27.057], [-4.172, 14.044, 28.919], [-4.179, 14.04, 24.619], [-6.162, 14.043, 25.82], [-4.17, 12.053, 25.818], [-6.162, 12.07, 22.696], [-2.176, 4.085, 27.054], [-0.188, 6.075, 28.919], [-0.194, 6.086, 24.619], [-2.179, 6.077, 25.819], [-0.188, 4.085, 25.814], [-2.189, 4.09, 22.701], [-2.184, 8.073, 27.058], [-0.188, 10.059, 28.919], [-0.191, 10.057, 24.618], [-2.18, 10.061, 25.821], [-0.188, 8.069, 25.821], [-2.164, 8.071, 22.694], [-2.175, 12.059, 27.055], [-0.188, 14.044, 28.919], [-0.186, 14.044, 24.62], [-2.179, 14.044, 25.817], [-0.186, 12.054, 25.818], [-2.179, 12.036, 22.692], [-2.15, 6.059, 19.185], [1.828, 4.071, 19.164], [-4.138, 2.072, 19.214], [-0.165, 0.091, 19.184], [-1.458, 3.221, 19.166], [-5.443, 5.214, 19.167], [0.534, 7.201, 19.172], [-3.45, 9.203, 19.176], [0.821, 7.06, 16.254], [-3.163, 9.053, 16.254], [-1.171, 3.076, 16.254], [-5.156, 5.068, 16.254], [1.539, 4.211, 16.251], [-2.445, 6.203, 16.251], [-0.453, 0.226, 16.251], [-4.438, 2.219, 16.251], [-0.35, 0.175, 13.114], [-4.335, 2.167, 13.114], [1.642, 4.16, 13.114], [-2.342, 6.152, 13.114], [-3.616, 9.279, 13.081], [0.368, 7.287, 13.081], [-5.609, 5.295, 13.081], [-1.624, 3.302, 13.081], [-5.506, 5.243, 9.945], [-1.521, 3.251, 9.945], [-3.514, 9.228, 9.945], [0.471, 7.235, 9.945], [-4.788, 2.394, 9.935], [-0.803, 0.402, 9.935], [-2.796, 6.378, 9.935], [1.189, 4.386, 9.935], [-2.692, 6.327, 7.017], [1.292, 4.335, 7.017], [-4.685, 2.342, 7.017], [-0.7, 0.35, 7.017], [-1.974, 3.478, 7.0], [-5.959, 5.47, 7.0], [0.018, 7.462, 7.0], [-3.967, 9.454, 7.0]]}, "structure_after_dft": {"cell_A": [[3.984, 7.969, 0.0], [-7.969, 3.984, 0.0], [0.0, 0.0, 35.92]], "symbols": ["Bi", "I", "Bi", "O", "O", "I", "Bi", "I", "Bi", "O", "O", "I", "Bi", "I", "Bi", "O", "O", "I", "Bi", "I", "Bi", "O", "O", "I", "Bi", "I", "Bi", "O", "O", "I", "Sb", "Sb", "Sb", "Sb", "Sb", "Sb", "Sb", "Sb", "Sb", "Sb", "Sb", "Sb", "Sb", "Sb", "Sb", "Sb", "Sb", "Sb", "Sb", "Sb", "Sb", "Sb", "Sb", "Sb", "Sb", "Sb", "Sb", "Sb", "Sb", "Sb", "Sb", "Sb", "Sb", "Sb", "Sb", "Sb", "Sb", "Sb", "Sb", "Sb"], "positions_A": [[-6.167, 8.069, 27.093], [-4.174, 10.06, 28.943], [-4.17, 10.062, 24.66], [-6.166, 10.063, 25.871], [-4.171, 8.068, 25.872], [-6.168, 8.068, 22.808], [-6.166, 12.05, 27.098], [-4.172, 14.045, 28.942], [-4.177, 14.04, 24.662], [-6.165, 14.043, 25.871], [-4.172, 12.051, 25.872], [-6.16, 12.06, 22.781], [-2.18, 4.081, 27.096], [-0.189, 6.075, 28.943], [-0.192, 6.082, 24.66], [-2.182, 6.077, 25.872], [-0.191, 4.084, 25.871], [-2.19, 4.088, 22.799], [-2.184, 8.069, 27.099], [-0.188, 10.06, 28.944], [-0.19, 10.058, 24.657], [-2.181, 10.059, 25.871], [-0.19, 8.068, 25.872], [-2.176, 8.067, 22.776], [-2.178, 12.054, 27.098], [-0.189, 14.045, 28.943], [-0.186, 14.044, 24.662], [-2.181, 14.042, 25.872], [-0.189, 12.052, 25.871], [-2.18, 12.042, 22.788], [-2.14, 6.046, 19.154], [1.845, 4.064, 19.115], [-4.132, 2.062, 19.18], [-0.148, 0.078, 19.148], [-1.484, 3.223, 19.098], [-5.463, 5.229, 19.098], [0.503, 7.211, 19.109], [-3.472, 9.218, 19.108], [0.821, 7.06, 16.201], [-3.163, 9.053, 16.201], [-1.171, 3.076, 16.201], [-5.156, 5.068, 16.201], [1.539, 4.211, 16.215], [-2.445, 6.203, 16.215], [-0.453, 0.226, 16.215], [-4.438, 2.219, 16.215], [-0.35, 0.175, 13.082], [-4.335, 2.167, 13.082], [1.642, 4.16, 13.082], [-2.342, 6.152, 13.082], [-3.616, 9.279, 13.014], [0.368, 7.287, 13.014], [-5.609, 5.295, 13.014], [-1.624, 3.302, 13.014], [-5.506, 5.243, 9.899], [-1.521, 3.251, 9.899], [-3.514, 9.228, 9.899], [0.471, 7.235, 9.899], [-4.788, 2.394, 9.914], [-0.803, 0.402, 9.914], [-2.796, 6.378, 9.914], [1.189, 4.386, 9.914], [-2.692, 6.327, 7.008], [1.292, 4.335, 7.008], [-4.685, 2.342, 7.008], [-0.7, 0.35, 7.008], [-1.974, 3.478, 6.952], [-5.959, 5.47, 6.952], [0.018, 7.462, 6.952], [-3.967, 9.454, 6.952]]}}], "notes_on_the_results": {"notes": ["in the first cell, the slab no longer has its crystal's structure, since two of its planes that were built 0.21 Å apart have changed places, and lie 0.27 Å apart", "in the second cell, the slab no longer has its crystal's structure, since two of its planes that were built 0.21 Å apart are now nearly level (0.02 Å apart)", "in the slab's own method the sheet's conduction edge lies at −0.22 eV from the Fermi level, so with 0.1 eV of smearing electrons enter that band and hold the Fermi level there; the electron barrier uses HSE06's edge with its spin–orbit shift, which lies at −0.16 eV from that one", "a negative electron barrier means that there is none, and its size is overstated, by up to 0.16 eV, since in the slab's own method, which has no spin–orbit coupling, that band begins to fill so much later"]}, "run_times": ["starting structure from the learned potential PET-MAD, 2 runs (62 to 70 atoms): 23 to 30 s each on 16 vCPUs (AMD EPYC).", "r²SCAN+rVV10 relaxation in our DFT code, 2 runs (62 to 70 atoms): 528 to 744 s each on 16 vCPUs (AMD EPYC).", "r²SCAN+rVV10 single point in our DFT code (62 atoms): 218 s on 16 vCPUs (AMD EPYC).", "r²SCAN+rVV10 single points on the whole and its two parts in our DFT code, 2 runs (62 to 70 atoms): 142 to 242 s each on 16 vCPUs (AMD EPYC).", "r²SCAN+rVV10 single point in our DFT code (70 atoms): 229 s on 60 vCPUs (Intel Xeon).", "single point in r²SCAN+rVV10, in our DFT code (32 atoms): 54 s on 8 vCPUs (AMD EPYC).", "single point in r²SCAN+rVV10, in our DFT code (40 atoms): 48 s on 16 vCPUs (Intel Xeon).", "HSE06 run on the free sheet of BiOI for its spin–orbit shifts, without the coupling, started from r²SCAN, in our DFT code (6 atoms): 30 s on 16 vCPUs (Intel Xeon).", "HSE06 run on the free sheet of BiOI for its spin–orbit shifts, with the coupling, started from r²SCAN, in our DFT code (6 atoms): 369 s on 16 vCPUs (Intel Xeon)."]}